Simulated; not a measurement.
{"material": "amorphous Al₆₀Si₂₁B₁₉ oxynitride with 12% N", "family": "silicate glasses and oxynitrides", "design": {"base": "Al", "second": "Si", "second_percent": 21, "third": "B", "third_percent": 19, "fourth": null, "fourth_percent": 0, "nitrogen": 12}, "nominal_atomic_percent": {"Al": 23.86, "B": 7.56, "N": 7.23, "O": 53.0, "Si": 8.35}, "method": "One cell of this glass, which learned potentials quenched from the melt and DFT then relaxed. One cell's values scatter about the glass's. Springs kept the hot anions from pairing. So fast a quench leaves more disorder than a real glass has, and the composition may really crystallise or unmix. VASP then calculated the cells in r²SCAN+rVV10 at one k-point, without spin. A cell counts as relaxed if no force is over 0.15 eV/Å. A learned potential proposes how the ions follow a strain or a field, and directions in which it slides are pinned. That can leave one cell's modulus a fifth too high. The moduli are Voigt's averages, an upper bound. Neighbours are counted within 1.32 times the cation's usual distance to its three nearest anions, and their means are over the cations. The mean bond length averages each kind of bond's median. The formation energy is from the elements' crystals and molecules, whose runs had their own cutoff and k-meshes, with no correction. The electrons' responses are plain r²SCAN's. The spectrum is of independent electrons on a finer mesh, with the empty bands raised by HSE06's shift. Tauc's line is fitted where α is 30,000 to 200,000 per cm, and no gap is given where it ends well below the cells' lowest transitions. The index is at 633 nm, from ε∞ in a finite field, with that spectrum's dispersion.", "check_against_measurements": {"summary": "Against measurements on dense films and bulk glasses of oxides and oxynitrides, this method's mean error, and its root-mean-square error in a change, were: density 1% low and 5% (45 cases); Young's modulus 18% low and 21% (29 cases); index 1% high and 3% (34 cases); dielectric constant κ 3% low and 37% (76 cases); Tauc gap 13% low and 23% (31 cases, and 1 with no value). Over amorphous materials of all sorts, they were 1% high and 2% for 50 bond lengths, and 1% high and 13% for 53 coordination numbers. No formation energy or thermal conductivity was compared.", "properties": {"density": {"bar": "met", "least_change_taken_as_resolved": "12%"}, "Young's modulus": {"bar": "missed, with an error in a change of 21% (23% among films), against a bar of 11% and 64% for predicting no change", "least_change_taken_as_resolved": "26%"}, "refractive index": {"bar": "missed, with an error in a change of 4.1% among films, against a bar of 3.5% and 19% for predicting no change", "least_change_taken_as_resolved": "7%"}, "dielectric constant κ": {"bar": "missed, with an error in a change of 37% (45% among films), against a bar of 15% and 90% for predicting no change", "least_change_taken_as_resolved": "57%"}, "Tauc gap": {"bar": "missed, with an error in a change of 23%, against a bar of 9% and 39% for predicting no change", "least_change_taken_as_resolved": "26%"}, "mean bond length": {"bar": "missed, with an error in a change of 2.7% among films, against a bar of 2% and 22% for predicting no change", "least_change_taken_as_resolved": "4%"}, "mean coordination number": {"bar": "missed, with an error in a change of 13% (15% among films), against a bar of 10% and 69% for predicting no change", "least_change_taken_as_resolved": "17%"}}}, "atoms_in_the_cell": {"Al": 24, "B": 8, "N": 8, "O": 52, "Si": 8}, "density_g_per_cm3": 2.754, "youngs_modulus_gpa": 134.844, "mean_coordination": 4.15, "mean_bond_length_angstrom": 1.735, "formation_energy_ev_per_atom": -2.739, "static_dielectric_constant": 6.467, "refractive_index": 1.653, "tauc_gap_ev": 5.425, "bulk_modulus_gpa": 102.578, "shear_modulus_gpa": 52.636, "electronic_dielectric_constant": 2.688, "hse06_gap_between_levels_at_gamma_ev": 4.279, "failures": [], "structure_from_the_learned_potential": {"cubic_cell_side_angstrom": 10.478, "positions_angstrom": {"Al": [[3.248, 1.787, 7.521], [7.512, 1.742, 1.174], [3.853, 0.036, 5.089], [10.375, 4.127, 4.475], [6.842, 8.779, 8.148], [4.662, 1.918, 1.488], [2.69, 6.789, 6.603], [8.687, 9.468, 5.451], [10.362, 1.725, 6.729], [9.468, 0.234, 2.586], [8.048, 6.49, 4.714], [4.232, 4.772, 6.875], [2.095, 3.682, 3.067], [10.398, 7.214, 6.629], [4.012, 9.307, 8.079], [9.147, 4.331, 10.141], [0.575, 1.956, 9.262], [1.548, 8.666, 9.058], [1.377, 5.224, 8.91], [4.73, 6.482, 4.013], [6.716, 7.28, 1.868], [8.976, 5.725, 2.204], [1.355, 6.853, 3.682], [9.469, 4.473, 7.236]], "B": [[3.642, 7.679, 2.037], [8.179, 2.034, 8.963], [3.902, 2.56, 5.069], [2.41, 1.901, 0.927], [3.463, 4.197, 0.636], [9.791, 2.985, 2.243], [3.123, 9.878, 0.694], [2.572, 6.353, 0.157]], "N": [[10.041, 3.277, 5.998], [8.293, 9.644, 8.997], [2.947, 9.043, 1.84], [3.308, 0.812, 0.977], [1.356, 7.03, 10.008], [6.314, 6.957, 4.961], [2.509, 4.947, 10.401], [3.105, 3.098, 1.582]], "O": [[3.981, 3.038, 6.449], [1.475, 1.909, 7.687], [9.508, 4.062, 1.458], [4.76, 9.088, 4.908], [2.729, 5.338, 7.697], [2.393, 0.038, 4.221], [1.324, 5.049, 3.906], [8.67, 10.289, 4.006], [0.029, 8.383, 7.944], [3.919, 6.001, 5.621], [9.729, 10.467, 6.653], [7.086, 8.268, 0.494], [0.381, 2.964, 3.1], [3.085, 6.944, 3.216], [4.699, 1.538, 4.709], [5.554, 10.033, 8.796], [8.278, 2.593, 10.241], [1.302, 7.01, 5.589], [5.117, 7.575, 2.471], [0.847, 8.508, 3.563], [9.408, 1.803, 8.364], [3.58, 6.937, 0.804], [5.21, 8.187, 7.309], [3.055, 9.459, 9.79], [7.134, 9.296, 6.345], [5.964, 1.244, 0.324], [9.15, 7.751, 5.529], [8.138, 7.188, 2.905], [3.591, 0.179, 6.902], [1.211, 2.056, 0.353], [0.147, 3.839, 9.192], [5.754, 4.968, 7.623], [8.885, 1.986, 2.344], [7.055, 5.391, 1.591], [8.299, 0.048, 1.156], [6.991, 1.717, 8.415], [2.864, 3.019, 4.413], [2.648, 8.192, 7.699], [7.355, 7.097, 8.283], [0.541, 10.406, 9.112], [4.837, 4.415, 0.63], [6.21, 2.786, 2.099], [5.051, 4.861, 3.303], [9.035, 5.122, 3.916], [9.243, 6.059, 0.181], [0.243, 6.494, 2.082], [8.205, 4.555, 8.586], [0.659, 0.191, 2.255], [9.816, 8.56, 0.524], [4.307, 1.915, 8.893], [8.166, 5.445, 6.365], [0.107, 5.783, 7.634]], "Si": [[7.198, 5.624, 7.716], [5.8, 4.427, 1.975], [9.765, 9.82, 8.231], [5.865, 8.316, 5.765], [1.747, 9.696, 2.986], [8.341, 9.192, 0.163], [5.666, 1.13, 9.19], [10.473, 7.072, 0.578]]}}, "structure_relaxed_by_dft": {"cubic_cell_side_angstrom": 10.469, "positions_angstrom": {"Al": [[3.242, 1.787, 7.527], [7.503, 1.737, 1.18], [3.845, 0.025, 5.097], [10.37, 4.124, 4.482], [6.825, 8.774, 8.15], [4.654, 1.923, 1.474], [2.68, 6.782, 6.586], [8.673, 9.464, 5.44], [10.357, 1.717, 6.717], [9.456, 0.226, 2.57], [8.049, 6.488, 4.706], [4.23, 4.772, 6.87], [2.105, 3.67, 3.082], [10.379, 7.207, 6.616], [4.0, 9.295, 8.077], [9.138, 4.327, 10.139], [0.57, 1.952, 9.252], [1.546, 8.664, 9.044], [1.376, 5.223, 8.895], [4.72, 6.478, 4.004], [6.712, 7.271, 1.864], [8.982, 5.724, 2.199], [1.357, 6.84, 3.676], [9.474, 4.461, 7.255]], "B": [[3.637, 7.676, 2.028], [8.166, 2.045, 8.953], [3.914, 2.545, 5.077], [2.398, 1.901, 0.932], [3.46, 4.2, 0.631], [9.799, 2.976, 2.237], [3.114, 9.875, 0.69], [2.58, 6.341, 0.143]], "N": [[10.024, 3.276, 6.001], [8.279, 9.647, 8.99], [2.93, 9.032, 1.832], [3.3, 0.815, 0.983], [1.358, 7.026, 9.995], [6.313, 6.945, 4.95], [2.515, 4.937, 10.367], [3.102, 3.108, 1.586]], "O": [[3.984, 3.036, 6.457], [1.472, 1.9, 7.68], [9.509, 4.06, 1.46], [4.738, 9.059, 4.913], [2.724, 5.336, 7.681], [2.384, 0.041, 4.226], [1.329, 5.042, 3.904], [8.661, 10.292, 3.998], [0.025, 8.376, 7.932], [3.918, 6.003, 5.611], [9.717, 10.457, 6.643], [7.064, 8.254, 0.481], [0.391, 2.957, 3.105], [3.081, 6.934, 3.205], [4.71, 1.519, 4.725], [5.544, 10.025, 8.793], [8.271, 2.593, 10.24], [1.292, 7.001, 5.574], [5.117, 7.579, 2.466], [0.84, 8.495, 3.556], [9.396, 1.804, 8.353], [3.589, 6.922, 0.795], [5.207, 8.178, 7.313], [3.054, 9.453, 9.769], [7.13, 9.283, 6.342], [5.954, 1.236, 0.332], [9.139, 7.753, 5.518], [8.136, 7.183, 2.896], [3.581, 0.178, 6.905], [1.2, 2.063, 0.351], [0.142, 3.843, 9.167], [5.755, 4.971, 7.611], [8.888, 1.978, 2.332], [7.057, 5.384, 1.595], [8.277, 0.042, 1.156], [6.97, 1.735, 8.412], [2.865, 2.993, 4.424], [2.638, 8.183, 7.68], [7.356, 7.101, 8.285], [0.538, 10.399, 9.107], [4.842, 4.402, 0.621], [6.208, 2.782, 2.098], [5.035, 4.856, 3.291], [9.039, 5.129, 3.916], [9.235, 6.053, 0.19], [0.259, 6.489, 2.078], [8.193, 4.552, 8.589], [0.66, 0.189, 2.238], [9.797, 8.552, 0.531], [4.291, 1.924, 8.905], [8.185, 5.457, 6.367], [0.114, 5.786, 7.628]], "Si": [[7.2, 5.627, 7.71], [5.8, 4.42, 1.971], [9.751, 9.812, 8.224], [5.86, 8.296, 5.764], [1.741, 9.686, 2.985], [8.323, 9.179, 0.157], [5.654, 1.131, 9.186], [0.004, 7.069, 0.574]]}}, "run_times": ["melt and quench on the learned potential PET-MAD-S 1.6 (with VASP's single points, to correct its pressure), 6 runs (98 to 101 atoms): 7,888 to 10,934 s each on 4 vCPUs (AMD EPYC).", "r²SCAN+rVV10 relaxation in VASP, 6 runs (98 to 101 atoms): 230 to 337 s each on 16 vCPUs (AMD EPYC, Intel Xeon).", "r²SCAN response to a field in VASP, 4 runs (98 to 101 atoms): 750 to 1,447 s each on 16 vCPUs (AMD EPYC).", "r²SCAN+rVV10 force constants in VASP, 4 runs (98 to 101 atoms): 556 to 1,083 s each on 16 vCPUs (AMD EPYC).", "r²SCAN+rVV10 elastic constants in VASP, 6 runs (98 to 101 atoms): 744 to 1,086 s each on 16 vCPUs (AMD EPYC, Intel Xeon).", "HSE06 levels in VASP, 4 runs (98 to 101 atoms): 122 to 211 s each on 16 vCPUs (AMD EPYC, Intel Xeon).", "r²SCAN optical spectrum in VASP, 4 runs (98 to 101 atoms): 415 to 794 s each on 16 vCPUs (AMD EPYC)."]}